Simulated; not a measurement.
{"material": "amorphous SiO₂/largely crystalline HfO₂ with an oxide layer of 75% Lu and 25% Zr", "family": "dipole layers between amorphous silica and largely crystalline hafnia", "design": {"dopant": "Lu", "codopant": "Zr", "share": 25}, "added_cations_1e14_per_cm2": {"Lu": 5.44, "Zr": 1.81}, "method": "Learned potentials made this structure. NEP89 quenched the two films, and PET-MAD relaxed them, and then, with every mass set to 25 u, melted the middle of the stack at 5000 K, held it at 3200 K for 4.5 ps, cooled it to 1400 K in 9 ps and then to 100 K, and relaxed it. r²SCAN at 500 eV (PAW, Γ point, dipole correction) then relaxed it for up to 12 steps, towards 0.12 eV/Å. Atoms tagged 0 stayed where the potentials put them, and those tagged 2 moved as one body. The undoped stacks' and crystalline oxides' values were calculated beforehand in the DFT code, with the same PAW files. A threshold shift is the vacuum step of a blank, which is the same stack with a layer of HfO₂, less this stack's.", "check_against_measurements": "This method missed its check: for six elements, differences between mean shifts were 0.32 V off, where 0.25 was allowed and predicting no change gives 0.44. That supports a large change's direction, and not its size. The other quantities are unchecked. No measured shift was compared for Lu. No measured shift was compared for Zr.", "limits": "There is no silicon channel, gate metal or fixed charge, and the layer was put at the interface by hand. The potentials have no explicit long-range electrostatics. PET-MAD's energies favour large dipoles more than r²SCAN's do, so it probably exaggerates differences between layers. The slab's free faces can set its gap. The melt's height is fixed by an assumed volume for each oxide, which the added thickness mostly repeats.", "note": "This is one small glass. Its step scatters from glass to glass by 0.6 to 1.2 V, depending on the layer, so only the mean of many is a prediction. A state's shares are as the DFT code divides it among the atoms, and another division would give other shares.", "zero_of_the_shifts": "The blank only adds HfO₂ to HfO₂, which should shift nothing, yet its vacuum step lies 0.26 ± 0.05 V from that of the stack with no layer, for an unknown cause. So the zero of these shifts is unsure by about that much, and those from the blank were mostly more negative than the measured ones. This layer's mean shift is negative from the blank and positive from the stack with no layer, so the calculation doesn't show which way it moves a threshold.", "threshold_shift_of_all_cells_V": {"mean": -0.255, "standard_error": 0.071, "cells": 127, "mean_from_the_stack_with_no_layer": 0.009}, "r2SCAN": {"vacuum_step_hafnia_less_silica_eV": -1.116, "slab_gap_eV": 3.991, "highest_filled_state_shares": {"O": 0.96, "Si": 0.0, "Hf": 0.04, "Lu": 0.0, "Zr": 0.0}, "lowest_empty_state_shares": {"O": 0.45, "Si": 0.01, "Hf": 0.41, "Lu": 0.04, "Zr": 0.08}, "threshold_shift_V": 0.342, "largest_force_left_eV_per_angstrom": 0.089, "dopants": {"Lu": {"effective_coordination_number": 5.11, "oxygen_bond_angstrom": 2.239, "share_of_its_oxygens_on_Si": 0.58, "share_of_its_oxygens_on_Hf": 0.46}, "Zr": {"effective_coordination_number": 5.09, "oxygen_bond_angstrom": 2.097, "share_of_its_oxygens_on_Si": 0.11, "share_of_its_oxygens_on_Hf": 0.78}}, "Si_O_Si_bridges": 39, "oxygens_on_one_Si": 18, "O_O_bonds": 0}, "structure_from_the_learned_potentials": {"cell_angstrom": [10.5, 10.5, 29.0], "elements": "O O O O O O Si O O O O Si O Si O O O O O O Si Si O O O Si O O Si Si O O Si O O O Si Si O O O Si O Si O Si O O O O O Si Si Si O O Si Si O Si O Si O Si O O O Si O O O Si O O O Hf O O O Hf Hf Hf O O O Hf Hf O O O O O O O O O O O Hf O O Hf O Hf O Hf O O Hf Hf O O Hf O O Hf Hf Hf O O O O O Hf Hf Hf O O O O O O Hf O O O Hf Hf O O Hf Hf O O O Lu O Lu O O Lu O O Lu O O O Zr Lu Zr O O Lu O O", "tags": "100011010110110101000100011010111101001101001011100110001101101100100010121122221211212212122221111112212112212121122112222121111212211211122212111111111111111111111", "positions_angstrom": [[7.087, 4.247, 12.436], [0.661, 9.747, 8.106], [6.392, 0.08, 5.841], [7.056, 6.276, 7.731], [8.908, 1.334, 11.825], [6.676, 4.236, 9.527], [3.548, 4.322, 8.353], [3.642, 9.148, 16.829], [1.014, 5.761, 5.483], [1.823, 9.52, 10.721], [5.572, 5.452, 14.303], [2.032, 4.522, 5.782], [2.931, 6.091, 12.123], [6.971, 9.976, 9.719], [0.21, 8.219, 5.988], [8.708, 2.226, 9.464], [8.786, 9.761, 6.831], [3.45, 5.232, 9.686], [6.623, 9.384, 8.255], [3.448, 2.837, 9.0], [7.683, 5.137, 8.662], [4.172, 7.58, 16.606], [4.848, 4.446, 7.384], [6.923, 8.059, 5.906], [3.56, 4.6, 5.13], [10.293, 6.335, 9.506], [2.206, 3.665, 11.671], [0.083, 6.417, 7.894], [1.509, 10.351, 9.36], [8.781, 2.547, 7.855], [6.577, 8.66, 10.616], [0.95, 5.501, 10.249], [1.644, 9.9, 12.279], [3.604, 6.712, 17.787], [0.452, 0.403, 5.728], [3.231, 3.995, 14.515], [10.4, 6.648, 6.284], [6.131, 1.59, 6.408], [10.207, 7.723, 10.424], [8.123, 5.624, 14.493], [1.228, 3.154, 5.333], [9.887, 7.902, 11.989], [7.602, 1.926, 6.968], [0.953, 1.858, 6.294], [0.386, 8.931, 12.781], [5.069, 4.354, 5.777], [8.798, 5.763, 9.692], [6.333, 0.839, 10.246], [5.789, 7.602, 16.407], [2.431, 1.623, 6.904], [10.278, 2.245, 7.348], [6.04, 0.436, 13.925], [9.385, 0.975, 10.313], [3.51, 1.493, 8.096], [5.62, 2.829, 5.457], [5.017, 1.381, 7.562], [6.938, 8.461, 12.147], [6.9, 5.499, 13.355], [8.871, 6.285, 5.798], [2.378, 5.079, 10.934], [0.469, 0.985, 9.952], [7.275, 6.494, 6.139], [6.693, 6.955, 12.615], [9.774, 5.634, 14.136], [2.263, 4.556, 7.394], [8.531, 4.134, 7.724], [8.634, 10.138, 9.797], [10.399, 9.663, 6.66], [6.222, 5.468, 5.384], [3.064, 0.186, 8.905], [2.938, 9.478, 13.123], [7.186, 9.444, 6.72], [9.837, 6.523, 12.77], [4.055, 10.208, 23.858], [8.966, 6.539, 17.796], [9.212, 7.41, 19.629], [9.291, 2.562, 21.856], [7.551, 7.768, 23.812], [7.557, 10.211, 23.86], [5.802, 3.809, 23.44], [6.025, 1.486, 19.089], [7.554, 1.151, 22.335], [5.415, 9.515, 18.759], [7.758, 8.833, 19.513], [4.053, 2.515, 23.807], [3.678, 5.78, 13.908], [4.057, 6.396, 22.334], [9.304, 0.032, 22.046], [3.736, 3.853, 19.558], [4.052, 4.959, 23.866], [10.43, 6.386, 15.428], [2.297, 2.555, 21.855], [0.557, 4.955, 23.87], [9.299, 7.809, 21.854], [5.806, 0.032, 22.043], [1.055, 9.752, 15.864], [8.542, 8.781, 12.374], [10.454, 4.247, 13.811], [2.096, 2.699, 19.723], [7.522, 6.399, 20.306], [1.156, 3.489, 16.31], [5.807, 9.061, 23.432], [5.8, 2.559, 21.852], [3.536, 10.414, 18.534], [7.552, 4.96, 23.87], [8.241, 2.195, 16.323], [6.519, 3.353, 18.965], [0.547, 2.513, 23.81], [9.301, 3.81, 23.444], [5.445, 4.72, 19.852], [5.806, 5.28, 22.05], [3.407, 7.351, 15.144], [7.554, 6.399, 22.34], [4.235, 6.549, 20.264], [0.914, 4.074, 19.011], [2.308, 9.058, 23.433], [0.558, 6.393, 22.337], [9.377, 0.394, 19.33], [1.067, 6.812, 17.718], [2.313, 7.804, 21.848], [7.547, 2.517, 23.813], [4.061, 7.766, 23.806], [9.306, 5.283, 22.058], [2.334, 7.097, 19.389], [4.054, 1.146, 22.332], [0.942, 1.561, 16.473], [0.514, 6.65, 20.24], [10.072, 9.084, 18.572], [0.49, 1.21, 20.21], [0.563, 7.764, 23.804], [2.137, 1.379, 18.125], [2.306, 5.277, 22.047], [9.305, 9.062, 23.438], [4.777, 1.343, 17.438], [7.472, 0.673, 14.741], [0.555, 10.204, 23.863], [2.962, 9.875, 15.047], [6.039, 7.804, 19.69], [4.103, 1.131, 20.089], [2.302, 0.029, 22.044], [0.553, 1.145, 22.337], [2.303, 3.809, 23.44], [6.033, 6.024, 18.454], [5.807, 7.808, 21.848], [6.241, 9.648, 12.977], [1.534, 2.948, 13.476], [9.882, 1.664, 15.084], [4.642, 2.49, 15.461], [7.419, 0.843, 17.622], [1.046, 0.818, 12.813], [6.682, 9.582, 16.587], [5.407, 1.819, 13.475], [8.914, 4.037, 16.905], [6.935, 2.776, 10.944], [9.822, 1.491, 17.71], [8.626, 8.91, 15.947], [2.452, 8.991, 19.313], [0.214, 4.947, 17.35], [7.222, 5.43, 16.746], [10.303, 8.199, 16.66], [2.622, 1.342, 15.158], [5.063, 10.376, 15.125], [9.434, 0.225, 13.593], [7.666, 1.024, 20.205], [6.568, 3.322, 16.024]]}, "structure_after_r2SCAN": {"cell_angstrom": [10.5, 10.5, 29.0], "elements": "O O O O O O Si O O O O Si O Si O O O O O O Si Si O O O Si O O Si Si O O Si O O O Si Si O O O Si O Si O Si O O O O O Si Si Si O O Si Si O Si O Si O Si O O O Si O O O Si O O O Hf O O O Hf Hf Hf O O O Hf Hf O O O O O O O O O O O Hf O O Hf O Hf O Hf O O Hf Hf O O Hf O O Hf Hf Hf O O O O O Hf Hf Hf O O O O O O Hf O O O Hf Hf O O Hf Hf O O O Lu O Lu O O Lu O O Lu O O O Zr Lu Zr O O Lu O O", "tags": "100011010110110101000100011010111101001101001011100110001101101100100010121122221211212212122221111112212112212121122112222121111212211211122212111111111111111111111", "positions_angstrom": [[7.52, 4.204, 12.332], [0.661, 9.747, 8.106], [6.392, 0.08, 5.841], [7.056, 6.276, 7.731], [9.024, 1.199, 11.823], [6.694, 4.221, 9.545], [3.548, 4.322, 8.353], [4.066, 9.058, 16.566], [1.014, 5.761, 5.483], [1.865, 9.41, 10.631], [5.715, 5.196, 14.039], [2.032, 4.522, 5.782], [2.899, 6.114, 12.061], [7.072, 9.907, 9.707], [0.21, 8.219, 5.988], [8.737, 2.192, 9.462], [8.786, 9.761, 6.831], [3.461, 5.236, 9.677], [6.623, 9.384, 8.255], [3.448, 2.837, 9.0], [7.683, 5.137, 8.662], [4.52, 7.462, 16.351], [4.848, 4.446, 7.384], [6.923, 8.059, 5.906], [3.56, 4.6, 5.13], [10.317, 6.263, 9.488], [2.33, 3.65, 11.708], [0.083, 6.417, 7.894], [1.529, 10.322, 9.338], [8.781, 2.547, 7.855], [6.769, 8.542, 10.557], [0.937, 5.351, 10.208], [1.825, 9.752, 12.195], [3.961, 6.61, 17.552], [0.452, 0.403, 5.728], [3.415, 3.872, 14.424], [10.4, 6.648, 6.284], [6.131, 1.59, 6.408], [10.339, 7.66, 10.376], [8.297, 5.581, 14.439], [1.228, 3.154, 5.333], [10.075, 7.782, 11.946], [7.602, 1.926, 6.968], [0.953, 1.858, 6.294], [0.605, 8.762, 12.762], [5.069, 4.354, 5.777], [8.798, 5.776, 9.682], [6.418, 0.731, 10.284], [6.125, 7.492, 16.096], [2.431, 1.623, 6.904], [10.278, 2.245, 7.348], [6.319, 0.427, 13.668], [9.443, 0.939, 10.285], [3.51, 1.493, 8.096], [5.62, 2.829, 5.457], [5.017, 1.381, 7.562], [7.138, 8.343, 12.078], [7.119, 5.395, 13.252], [8.871, 6.285, 5.798], [2.384, 5.045, 10.914], [0.532, 0.973, 9.95], [7.275, 6.494, 6.139], [6.868, 6.854, 12.557], [9.938, 5.501, 14.029], [2.263, 4.556, 7.394], [8.531, 4.134, 7.724], [8.726, 10.101, 9.724], [10.399, 9.663, 6.66], [6.222, 5.468, 5.384], [3.064, 0.186, 8.905], [3.178, 9.359, 12.955], [7.186, 9.444, 6.72], [10.007, 6.374, 12.664], [4.412, 10.012, 23.646], [9.304, 6.423, 17.598], [9.56, 7.234, 19.452], [9.649, 2.366, 21.645], [7.909, 7.572, 23.601], [7.914, 10.015, 23.649], [6.16, 3.613, 23.229], [6.347, 1.45, 18.88], [7.911, 0.955, 22.124], [5.796, 9.378, 18.511], [8.132, 8.693, 19.458], [4.41, 2.319, 23.596], [3.824, 5.625, 13.725], [4.415, 6.2, 22.123], [9.662, -0.164, 21.835], [4.207, 3.639, 19.412], [4.409, 4.763, 23.654], [10.694, 6.235, 15.271], [2.655, 2.359, 21.644], [0.915, 4.759, 23.659], [9.657, 7.613, 21.643], [6.164, -0.164, 21.832], [1.396, 9.634, 15.767], [8.738, 8.664, 12.337], [10.514, 4.068, 13.738], [2.526, 2.524, 19.535], [7.849, 6.198, 20.091], [1.402, 3.294, 16.105], [6.164, 8.864, 23.221], [6.158, 2.363, 21.641], [3.907, 10.26, 18.321], [7.91, 4.764, 23.658], [8.536, 2.077, 16.164], [6.937, 3.3, 18.696], [0.905, 2.317, 23.599], [9.659, 3.614, 23.233], [5.87, 4.643, 19.643], [6.163, 5.084, 21.839], [3.696, 7.21, 14.937], [7.912, 6.203, 22.129], [4.59, 6.388, 20.05], [1.382, 3.921, 18.799], [2.665, 8.861, 23.222], [0.916, 6.197, 22.126], [9.72, 0.194, 19.23], [1.422, 6.644, 17.495], [2.671, 7.608, 21.637], [7.904, 2.321, 23.602], [4.419, 7.57, 23.594], [9.663, 5.087, 21.846], [2.693, 6.925, 19.158], [4.411, 0.95, 22.121], [1.207, 1.348, 16.374], [0.866, 6.47, 20.022], [10.408, 8.892, 18.407], [0.854, 1.02, 20.024], [0.92, 7.568, 23.593], [2.463, 1.195, 17.96], [2.663, 5.081, 21.836], [9.662, 8.866, 23.226], [5.041, 1.318, 17.276], [7.719, 0.569, 14.55], [0.913, 10.008, 23.652], [3.249, 9.81, 14.857], [6.389, 7.711, 19.498], [4.447, 0.942, 19.898], [2.66, -0.167, 21.833], [0.911, 0.949, 22.126], [2.661, 3.613, 23.229], [6.364, 5.976, 18.238], [6.164, 7.612, 21.637], [6.416, 9.498, 12.93], [1.656, 2.811, 13.501], [10.165, 1.505, 14.972], [4.922, 2.4, 15.276], [7.62, 0.742, 17.372], [1.238, 0.663, 12.744], [6.979, 9.508, 16.267], [5.816, 1.823, 13.096], [9.239, 3.878, 16.798], [6.958, 2.706, 10.981], [10.082, 1.283, 17.593], [8.98, 8.866, 15.729], [2.831, 8.816, 19.071], [0.562, 4.77, 17.172], [7.561, 5.254, 16.619], [10.607, 8.042, 16.493], [2.862, 1.252, 14.999], [5.278, 10.56, 14.891], [9.668, 0.044, 13.521], [7.984, 0.899, 19.976], [6.876, 3.209, 15.816]]}, "run_times": ["melt and quench of 2 cells with the learned potential PET-MAD, 64 runs (165 atoms): 2,137 to 4,841 s each on 4 vCPUs (AMD EPYC, Intel Xeon).", "r²SCAN relaxation, 127 runs (165 atoms): 140 to 736 s each on 16 vCPUs (AMD EPYC, Intel Xeon).", "HSE06 single point, 4 runs (165 atoms): 404 to 910 s each on 16 vCPUs (AMD EPYC, Intel Xeon)."]}